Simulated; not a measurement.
{"formula": "Ni2NbGa", "space_group": "Fm-3m", "property": "a calculation that gave no result", "of": "relaxed structure and ground state", "method": {"name": "AM05", "program": "VASP 6.6.1", "in_general": "The crystal is relaxed with density functional theory in VASP, a plane-wave PAW code, using AM05, a GGA functional, with spin. DFT starts from a learned potential's guess (PET-MAD or PET-OMat) where that lies near the starting structure, and from the starting structure too where the guess goes far. A few collinear magnetic orders are tried wherever a moment survives, and the relaxation keeps the starting symmetry unless such an order lowers it. All this is at 0 K, for perfectly ordered crystals, without zero-point energy, spin–orbit coupling, a Hubbard U or long-range dispersion forces. VASP gives the energies, forces and stresses, and our own optimiser moves the atoms and the cell, with the stress corrected for the finite cutoff."}, "notes": ["Its times may leave out other runs that it had begun."], "structure": {"relaxed_in": null, "starting_structure": "a calculated one from the Materials Project", "before_relaxation": {"space_group": "Fm-3m", "cell": {"a": 5.947}, "sites": [["Ni", "8c", 0.25, 0.25, 0.25], ["Nb", "4a", 0, 0, 0], ["Ga", "4b", 0.5, 0.5, 0.5]]}}, "notes_on_the_results": {"notes": ["The structure did not settle into a minimum."]}, "run_times": {"this_calculation": ["VASP, AM05 single point, 3 runs (4 atoms, light settings): from 34 s (432 k-points, spin-polarised) to 35 s (432 k-points) on 16 vCPUs, summing to 1.7 min.", "The learned potential PET-OMat, finite-difference Hessian to precondition DFT's relaxation, 2 runs (4 atoms): 8 to 11 s each on 4 vCPUs.", "VASP, AM05 relaxation (4 atoms, 7×7×7 k-mesh, 6 steps): 2.5 min on 16 vCPUs (AMD EPYC).", "VASP, AM05 relaxation, unconverged, 2 runs (4 atoms, 13×13×13 k-mesh, 26 steps): 5.8 to 8.4 min each on 16 vCPUs (AMD EPYC).", "Together these used 5.0 vCPU-hours."]}}